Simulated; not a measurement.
{"formula": "SrBi2B4O10", "space_group": "P-1", "property": "surface energy and band edges", "of": {"face": "(0 1 0)", "termination": "half a plane of O, with B at 0.65 Å beneath it as cut"}, "method": {"name": "r²SCAN on a slab, with HSE06 for the band edges that are marked so", "program": "dft", "known_error": "In our tests on ten faces, ionisation energies were on average 0.4 eV off in HSE06 and 0.8 in r²SCAN, and up to 1.1 and 1.7 too low (MgO), and seven faces' affinities 0.3 and 0.4 eV off on average, and up to 0.9 and 1.2; the surface energy is untested."}, "notes": ["The cut parts groups that share a corner in the crystal, and leaves the bridging O on only one of them. Such a face may bond again in a way that wasn't found, and lie much lower.", "The band edges are the crystal's own, and leave out the face's states in the gap.", "The cut leaves half of one plane on each side, and a face that ends in a whole plane can have very different values.", "The slab is bare and stoichiometric. A learned potential (PET-OMat) chose its cut and starting positions, from which r²SCAN relaxed it, with its middle held. A reconstruction may have been missed.", "The remaining notes are on the crystal's structure and ground state.", "With spin–orbit coupling a gap in r²SCAN is usually too narrow, so it needn't be nearer the real one than the gap without."], "caution": "Some of these results are doubtful; see the notes after them.", "structure": {"cell": {"a": 6.814, "b": 6.896, "c": 9.823, "alpha": 96.16, "beta": 109.12, "gamma": 101.61}, "sites": [["Sr", "2i", 0.0344, 0.3488, 0.166], ["Bi", "2i", 0.2653, 0.8613, 0.3361], ["Bi", "2i", 0.3017, 0.4775, 0.5978], ["B", "2i", 0.1542, 0.8921, 0.6326], ["B", "2i", 0.2005, 0.1998, 0.8248], ["B", "2i", 0.3975, 0.7042, 0.073], ["B", "2i", 0.4136, 0.2498, 0.0956], ["O", "2i", 0.0595, 0.317, 0.7493], ["O", "2i", 0.0824, 0.6842, 0.6056], ["O", "2i", 0.1149, 0.985, 0.7516], ["O", "2i", 0.211, 0.6681, 0.0947], ["O", "2i", 0.2202, 0.2085, 0.982], ["O", "2i", 0.2513, 0.9941, 0.5517], ["O", "2i", 0.3553, 0.6073, 0.4142], ["O", "2i", 0.3964, 0.7269, 0.933], ["O", "2i", 0.4125, 0.2799, 0.8176], ["O", "2i", 0.4226, 0.2774, 0.2363]], "relaxed_in": "r²SCAN", "starting_structure": "a calculated one from the Materials Project", "slab": {"atoms": 102, "thickness_A": 19.9, "surface_cell": {"a": 6.81, "b": 9.82, "gamma": 70.9}}}, "values": {"surface_energy_J_per_m2": 0.55, "ionisation_energy_eV": 6.18, "electron_affinity_eV": 1.99, "ionisation_energy_hse06_eV": 6.73, "electron_affinity_hse06_eV": 1.75, "gap_at_face_eV": 3.79, "filled_surface_states_above_valence_top_eV": 0.25, "empty_surface_states_below_conduction_bottom_eV": 0.15, "tensile_surface_stress_averaged_over_directions_N_per_m": -0.1, "outer_atoms_move_out_from_slab_middle_A": {"O": {"least": -0.82, "greatest": -0.1}}}, "ground_state": {"method": "r²SCAN", "program": "dft", "energy_above_hull_meV_per_atom": 0, "magnetic_order": "none"}, "notes_on_the_results": {"notes": ["Relaxing moves O atoms by up to 2.1 Å, so the values are of a face that has rearranged, and may no longer end as it was cut.", "The cut breaks 3.2 B–O (1.48 Å) bonds per nm², besides 6.3 Bi–O (2.90 to 3.02 Å) contacts, for the two new faces together.", "The values leave out spin–orbit coupling, which takes the crystal's gap from 4.19 to 3.59 eV, and can move both band edges.", "The remaining notes are on the crystal's structure and ground state.", "Without spin–orbit coupling, a wide gap in r²SCAN of an oxide of Bi is typically within about 10% of the measured edge of absorption."]}, "run_times": {"this_property": ["The learned potential PET-OMat, first guess at the structure, which DFT may not use (34 atoms): 14 s on 4 vCPUs (AMD EPYC).", "The learned potential PET-OMat, screening and relaxations of candidate slabs, 5 runs: from 2.9 min (at most 128 atoms, 1 face) to 18 min (at most 128 atoms, 12 faces) on 16 vCPUs (AMD EPYC), summing to 34 min.", "r²SCAN relaxation in a fixed cell, 6 runs (cell with vacuum): from 35 s (68 atoms, 9 k-points, 8 steps) to 83 s (68 atoms, 6 k-points, 18 steps) on 16 vCPUs (AMD EPYC), summing to 5.5 min.", "r²SCAN single point, 12 runs: from 8 s (34 atoms, 36 k-points) to 42 s (102 atoms, 9 k-points, cell with vacuum) on 16 vCPUs (AMD EPYC), summing to 4.0 min.", "r²SCAN single point with band energies, 3 runs (102 atoms, cell with vacuum): from 60 s (9 k-points, bands at 20 k-points) to 77 s (9 k-points, bands at 17 k-points) on 16 vCPUs (AMD EPYC), summing to 3.3 min.", "r²SCAN single point with band energies, 2 runs (34 atoms, 18 k-points, bands at 1 k-point): 17 to 19 s each on 4 vCPUs (AMD EPYC).", "HSE06 single point with band energies (34 atoms, 18 k-points, bands at 5 k-points): 46 s on 16 vCPUs (AMD EPYC).", "HSE06 single point, 3 runs (68 atoms, 4 k-points, cell with vacuum): 49 to 98 s each on 16 vCPUs (AMD EPYC), summing to 3.6 min.", "Together these used 14 vCPU-hours.", "These runs were for 3 cuts of its faces together."]}}